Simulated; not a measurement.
{"formula": "GaP", "crystal": "GaP", "space_group": "F-43m", "property": "how much a point defect lowers the lattice thermal conductivity", "of": {"defect": "Cl on P's site", "site": "4c (0.25, 0.25, 0.25)", "charge": 2, "unpaired_electrons": 0, "guest's_distance_from_that_site_in_r²SCAN_Å": 0.0, "masses_amu": {"Cl": 35.4, "P": 31.0}, "1e20_per_cm3_as_percent_of_the_atoms": 0.2}, "series": ["Defects on P's site in GaP, at a charge of +2, as scatterers of heat", "Cl on P's site in GaP, at each charge, as a scatterer of heat", "Cl on P's site in different crystals, at a charge of +2, as a scatterer of heat"], "method": {"programs": "VASP 6.6.1 for the forces, phono3py 4.13 for three-phonon scattering and the Boltzmann equation, FourPhonon 1.3 for four-phonon scattering, and our own scripts for the sum over the three lowest branches, isotope scattering (by Tamura's formula), relaxations, force constants and T-matrix", "steps": ["The defect's spin and starting structure were taken from a separate search of ours in VASP, among several structures. By that search's energies in r²SCAN, set against HSE06's band edges, this is its stable charge for Fermi levels from 0 to 1.48 eV above the valence-band top, in a gap of 2.26 eV.", "It was relaxed in r²SCAN in supercells of 64 and 216 sites, and from r²SCAN's structure in HSE06 and in PBEsol in 64, each at that method's own lattice constants, in a uniform background charge. Since one k-point can distort a defect in the small supercell, r²SCAN relaxed it there with 4 symmetric ones, and the force that one alone then leaves was taken out of the other two methods' relaxations. Its distances and stretching constants are given for the large supercell in r²SCAN, and for the small one in the other two.", "In each of those, force constants were calculated for the guest and its first neighbours, and for any far-moved or spin-bearing atoms and their neighbours, by moves of ±0.02 Å, with symmetry used for equivalent atoms. In r²SCAN's small supercell that was done for the nearest 17 atoms, out to about the second neighbours, and every method takes the outer ones' part from there. HSE06 and PBEsol take the change from the small supercell to the large one from r²SCAN. Further out, to about 11 Å, the change in the force constants comes from the defect's strain and the pure crystal's third-order constants.", "Each phonon's rate of scattering is the T-matrix's, which holds to all orders for one defect in an endless crystal (after Mingo and others, 2010). It's averaged over the defect's orientations, multiplied by the concentration, and added to the phonon's other rates. A rate that is given for a frequency is a weighted mean over the phonons within about 12% of it, each scaled to it as the fourth power (or within about 20% and as the square, for the pure crystal's). So near a sharp resonance it can be far from the rate at that very frequency. Mass and bonds interfere, so their separate parts don't add up to the whole. A resonance here is a frequency at which one scattering channel's phase shift rises through an odd multiple of π/2, where that channel scatters as strongly as it can. It may be sharp or very broad, and is counted only if the shift goes on by at least 0.1π before it falls back. The shifts are found with the crystal's spectrum smoothed over about 0.2% of its highest frequency, so a resonance that needs a sharper feature of that spectrum, such as a flat band's edge, isn't counted. In 200 tests on coarser grids of frequencies and wavevectors, 96% gave the same result within 3%. In the others the lowest resonance moved by up to 60%, or was found on only one grid.", "The pure crystal was relaxed in each method, at 0 K and with no thermal expansion. HSE06's was relaxed in r²SCAN with the hybrid's change in the forces and stress added, as found in a supercell of 64 atoms.", "Its harmonic force constants come from moving each atom by ±0.02 Å, in r²SCAN in a supercell of 216 atoms. HSE06's and PBEsol's are those, plus the method's own difference from r²SCAN in 64 atoms. Each supercell has one k-point, away from Γ, and a cutoff of 420 eV. The host's Ga has its d shell in the PAW core. The dipoles' long-range part has VASP's Born charges in PBEsol, and the electronic permittivity in r²SCAN from our DFT code. It's multiplied by 1.02 in HSE06 and 0.89 in PBEsol, as fitted to their distant force constants.", "Its third- and fourth-order constants were fitted to the forces in small, randomly shaken supercells, in r²SCAN and in PBEsol. HSE06 has no fit of its own. It takes r²SCAN's, with the third order multiplied by 1.01, the ratio of the two methods' cubic forces in one shaken supercell.", "The conductivity is the lattice's alone, with three-phonon, four-phonon and natural isotope scattering, and is a mean over directions unless one is named. Relaxation times were summed over a mesh of 29,791 wavevectors, except in the three lowest branches, which our own script summed over 6,000 distinct ones that crowd towards Γ. There the three- and four-phonon rates are interpolated, with the three-phonon ones near Γ calculated on meshes two and four times as fine. For longer waves than were calculated, both are taken to fall as the square of the frequency. What the full solution of the Boltzmann equation adds to the relaxation times' result was taken from a mesh of 9,261 wavevectors, and the tunnelling between branches was added."], "known_error": "This method missed our pass mark against measurements at 300 K. For 11 impurities that give few free carriers, r²SCAN's added thermal resistivity is typically off by a factor of 1.6, either way, where the mark was 1.5. The worst three are off by 2.5 to 3, and the conductivity itself typically by 22%. Of 21 pairs of their samples that differ clearly, 15 are in the right order. A twelfth impurity gave no result. It's much worse for dopants that give free carriers. For five in Si, 3C-SiC and GaN, the measured added resistivity is typically four times r²SCAN's, and can be far more, probably because the carriers' own scattering is left out. So these values aren't those of a crystal with that many free carriers. The change in the force constants is cut off beyond the nearest atoms, in every method alike. Against r²SCAN's own forces for a frozen sound wave, on ten dopants, that put the bonds' part of the scattering off by about 10% in the middle of the acoustic band, and by a typical factor of 1.5 (2.7 at worst) at the lowest frequencies tested, either way. Against published calculations of 12 defects, r²SCAN's added resistivity is within 40% for nine. For three shallow dopants it's about two to four times smaller than theirs, which we haven't explained."}, "results": {"r²SCAN": {"mean_conductivity_at_300_K_without_free_carriers_W_per_m_K": {"pure": 103, "1e17 per cm³": 102, "1e18 per cm³": 95.9, "1e19 per cm³": 71.0, "1e20 per cm³": 36.4, "1e21 per cm³": 15.7}, "defects_per_cm3_that_lower_it_by": {"a tenth": 1.7e+18, "half": 3.5e+19}, "with_1e20_defects_per_cm3": {"fall_at_300_K_percent": 65, "added_thermal_resistivity_at_300_K_m_K_per_kW": 18, "conductivity_at_300_K_with_part_of_the_scattering_W_per_m_K": {"the change of mass alone": 102, "the change of the bonds alone": 36.4}, "other_conductivities_W_per_m_K": {"at 200 K": {"pure": 173, "with_defects": 52.0}, "at 400 K": {"pure": 71.1, "with_defects": 28.7}, "at 600 K": {"pure": 42.1, "with_defects": 20.6}, "with boundaries that limit free paths to 20 nm, at 300 K": {"pure": 8.03, "with_defects": 5.96}, "with boundaries that limit free paths to 100 nm, at 300 K": {"pure": 22.3, "with_defects": 11.7}, "with boundaries that limit free paths to 1000 nm, at 300 K": {"pure": 58.9, "with_defects": 20.6}}, "below_which_half_of_the_heat_is_carried_by_relaxation_times_at_300_K": {"frequency_THz": {"pure": 2.1}, "free_path_nm": {"pure": 770}}, "mean_scattering_rates_of_phonons_at_300_K_per_ns": {"0.5 THz": {"by_the_defects": 0.027, "by_their_mass_alone": 3.7e-05, "by_their_bonds_alone": 0.027, "in_the_pure_crystal": 0.77}, "1 THz": {"by_the_defects": 0.55, "by_their_mass_alone": 0.00065, "by_their_bonds_alone": 0.55, "in_the_pure_crystal": 5.0}, "1.5 THz": {"by_the_defects": 4.7, "by_their_mass_alone": 0.0038, "by_their_bonds_alone": 4.7, "in_the_pure_crystal": 3.6}, "2 THz": {"by_the_defects": 48, "by_their_mass_alone": 0.016, "by_their_bonds_alone": 48, "in_the_pure_crystal": 3.9}, "3 THz": {"by_the_defects": 45, "by_their_mass_alone": 0.16, "by_their_bonds_alone": 47, "in_the_pure_crystal": 28}, "4 THz": {"by_the_defects": 92, "by_their_mass_alone": 0.091, "by_their_bonds_alone": 88, "in_the_pure_crystal": 160}}}, "lowest_resonance": {"frequency_THz": 2.4}, "the_guest's_neighbours": [{"to": "4 Ga", "distance_Å": 2.68, "stretching_constant_eV_per_Å2": -0.3}], "P's_neighbours_in_the_pure_crystal": [{"to": "4 Ga", "distance_Å": 2.37, "stretching_constant_eV_per_Å2": 6.4}], "principal_stiffnesses_against_moving_that_atom_alone_eV_per_Å2": {"Cl": [2.5, 2.5, 2.5], "P in the pure crystal": [13.1, 13.1, 13.1]}}, "HSE06": {"mean_conductivity_at_300_K_without_free_carriers_W_per_m_K": {"pure": 113, "1e17 per cm³": 112, "1e18 per cm³": 102, "1e19 per cm³": 73.1, "1e20 per cm³": 37.0, "1e21 per cm³": 15.8}, "defects_per_cm3_that_lower_it_by": {"a tenth": 1.1e+18, "half": 2.7e+19}, "with_1e20_defects_per_cm3": {"fall_at_300_K_percent": 67, "added_thermal_resistivity_at_300_K_m_K_per_kW": 18, "conductivity_at_300_K_with_part_of_the_scattering_W_per_m_K": {"the change of mass alone": 112, "the change of the bonds alone": 36.9}, "other_conductivities_W_per_m_K": {"at 200 K": {"pure": 189, "with_defects": 52.7}, "at 400 K": {"pure": 78.3, "with_defects": 29.4}, "at 600 K": {"pure": 46.7, "with_defects": 21.2}, "with boundaries that limit free paths to 20 nm, at 300 K": {"pure": 8.41, "with_defects": 6.22}, "with boundaries that limit free paths to 100 nm, at 300 K": {"pure": 23.6, "with_defects": 12.2}, "with boundaries that limit free paths to 1000 nm, at 300 K": {"pure": 63.2, "with_defects": 20.8}}, "below_which_half_of_the_heat_is_carried_by_relaxation_times_at_300_K": {"frequency_THz": {"pure": 2.1}, "free_path_nm": {"pure": 840}}, "mean_scattering_rates_of_phonons_at_300_K_per_ns": {"0.5 THz": {"by_the_defects": 0.032, "by_their_mass_alone": 3.6e-05, "by_their_bonds_alone": 0.032, "in_the_pure_crystal": 0.75}, "1 THz": {"by_the_defects": 0.67, "by_their_mass_alone": 0.00063, "by_their_bonds_alone": 0.67, "in_the_pure_crystal": 4.4}, "1.5 THz": {"by_the_defects": 6.4, "by_their_mass_alone": 0.0037, "by_their_bonds_alone": 6.4, "in_the_pure_crystal": 3.4}, "2 THz": {"by_the_defects": 93, "by_their_mass_alone": 0.015, "by_their_bonds_alone": 91, "in_the_pure_crystal": 3.5}, "3 THz": {"by_the_defects": 39, "by_their_mass_alone": 0.16, "by_their_bonds_alone": 41, "in_the_pure_crystal": 24}, "4 THz": {"by_the_defects": 92, "by_their_mass_alone": 0.095, "by_their_bonds_alone": 92, "in_the_pure_crystal": 120}}}, "lowest_resonance": {"frequency_THz": 2.2}, "the_guest's_neighbours": [{"to": "4 Ga", "distance_Å": 2.66, "stretching_constant_eV_per_Å2": -0.4}], "P's_neighbours_in_the_pure_crystal": [{"to": "4 Ga", "distance_Å": 2.37, "stretching_constant_eV_per_Å2": 6.7}], "principal_stiffnesses_against_moving_that_atom_alone_eV_per_Å2": {"Cl": [2.4, 2.4, 2.4], "P in the pure crystal": [13.5, 13.5, 13.5]}}, "PBEsol": {"mean_conductivity_at_300_K_without_free_carriers_W_per_m_K": {"pure": 98.3, "1e17 per cm³": 97.6, "1e18 per cm³": 92.7, "1e19 per cm³": 70.6, "1e20 per cm³": 36.9, "1e21 per cm³": 16.0}, "defects_per_cm3_that_lower_it_by": {"a tenth": 2e+18, "half": 4.2e+19}, "with_1e20_defects_per_cm3": {"fall_at_300_K_percent": 62, "added_thermal_resistivity_at_300_K_m_K_per_kW": 17, "conductivity_at_300_K_with_part_of_the_scattering_W_per_m_K": {"the change of mass alone": 97.7, "the change of the bonds alone": 37.1}, "other_conductivities_W_per_m_K": {"at 200 K": {"pure": 168, "with_defects": 52.8}, "at 400 K": {"pure": 66.4, "with_defects": 29.0}, "at 600 K": {"pure": 38.3, "with_defects": 20.5}, "with boundaries that limit free paths to 20 nm, at 300 K": {"pure": 8.13, "with_defects": 6.02}, "with boundaries that limit free paths to 100 nm, at 300 K": {"pure": 22.0, "with_defects": 11.7}, "with boundaries that limit free paths to 1000 nm, at 300 K": {"pure": 56.3, "with_defects": 20.8}}, "below_which_half_of_the_heat_is_carried_by_relaxation_times_at_300_K": {"frequency_THz": {"pure": 2.0}, "free_path_nm": {"pure": 760}}, "mean_scattering_rates_of_phonons_at_300_K_per_ns": {"0.5 THz": {"by_the_defects": 0.031, "by_their_mass_alone": 4.5e-05, "by_their_bonds_alone": 0.031, "in_the_pure_crystal": 0.88}, "1 THz": {"by_the_defects": 0.63, "by_their_mass_alone": 0.00081, "by_their_bonds_alone": 0.63, "in_the_pure_crystal": 3.4}, "1.5 THz": {"by_the_defects": 5.6, "by_their_mass_alone": 0.005, "by_their_bonds_alone": 5.6, "in_the_pure_crystal": 3.5}, "2 THz": {"by_the_defects": 54, "by_their_mass_alone": 0.025, "by_their_bonds_alone": 54, "in_the_pure_crystal": 5.6}, "3 THz": {"by_the_defects": 52, "by_their_mass_alone": 0.19, "by_their_bonds_alone": 52, "in_the_pure_crystal": 32}, "4 THz": {"by_the_defects": 92, "by_their_mass_alone": 0.11, "by_their_bonds_alone": 76, "in_the_pure_crystal": 110}}}, "lowest_resonance": {"frequency_THz": 2.4}, "the_guest's_neighbours": [{"to": "4 Ga", "distance_Å": 2.65, "stretching_constant_eV_per_Å2": -0.1}], "P's_neighbours_in_the_pure_crystal": [{"to": "4 Ga", "distance_Å": 2.37, "stretching_constant_eV_per_Å2": 6.5}], "principal_stiffnesses_against_moving_that_atom_alone_eV_per_Å2": {"Cl": [2.4, 2.4, 2.4], "P in the pure crystal": [12.5, 12.5, 12.5]}}}, "agreement": "At 300 K, 1e20 of these defects per cm³ lower the mean conductivity by 65% in r²SCAN, 67% in HSE06 and 62% in PBEsol. So the methods agree closely on the added resistivity, whose largest value is 1.07 times the smallest. Beside that of the P that it replaces, the guest's mean stiffness is 81% lower in r²SCAN, 82% lower in HSE06 and 81% lower in PBEsol. In every method the change of the bonds alone scatters more than that of mass. The lowest resonance is at 2.4 THz in r²SCAN, 2.2 THz in HSE06 and 2.4 THz in PBEsol.", "structure": {"host": {"cell_in_Å": {"r²SCAN": {"a": 5.467}, "HSE06": {"a": 5.463}, "PBEsol": {"a": 5.474}}, "sites_in_r²SCAN": [["Ga", "4a", 0.0, 0.0, 0.0], ["P", "4c", 0.25, 0.25, 0.25]], "starting_structure": "a measured one from the Crystallography Open Database"}, "the_guest's_place_in_r²SCAN_as_fractions_of_the_cell": [0.25, 0.25, 0.25], "nearby_atoms_in_r²SCAN_in_Å_from_the_guest_with_x_along_a_and_y_in_the_plane_of_a_and_b": [["Cl", 0.0, 0.0, 0.0], ["Ga", -1.55, -1.55, -1.55], ["Ga", 1.55, 1.55, -1.55], ["Ga", 1.55, -1.55, 1.55], ["Ga", -1.55, 1.55, 1.55], ["P", 2.75, 2.75, 0.03], ["P", -2.75, -2.75, 0.03], ["P", -2.75, 0.03, -2.75], ["P", -0.03, 2.75, -2.75], ["P", 2.75, 0.03, 2.75], ["P", -0.03, -2.75, 2.75], ["P", 2.75, -2.75, -0.03], ["P", 0.03, -2.75, -2.75], ["P", 2.75, -0.03, -2.75], ["P", -2.75, 2.75, -0.03], ["P", -2.75, -0.03, 2.75], ["P", 0.03, 2.75, 2.75]]}, "notes": {"on all the methods": ["These values are for this defect alone, spread at random, with no clusters or precipitates. The higher concentrations may be far more than the crystal can dissolve.", "A charged defect comes with free carriers or with other defects that balance its charge, and their own scattering is left out, as is any heat that carriers conduct. For a shallow dopant, the free carriers can scatter more than the dopant does.", "The charge's pull on the ions is included only within the supercell. In 16 tests in r²SCAN, carrying it on to 11 Å by Coulomb's law typically raised the added resistivity by about 10% (from −4 to +21%), so it's probably a little low here, unless other charges screen that pull. The rates at the lowest frequencies typically rose by half, and at most nearly threefold, while some others fell. In 56 more tests it moved the lowest resonance by over 10% in about a tenth, and at most by a factor of two.", "Spin–orbit coupling is left out.", "In r²SCAN, the added resistivity at 1e20 per cm³ changes by under 0.1% without the finest mesh of wavevectors, by relaxation times, and by 3% if the second neighbours' own force constants come from the strain alone.", "The pure crystal's own force constants and scattering rates were calculated once beforehand, in 113 core-hours, which the runs below leave out.", "VASP prints its BRMIX warning once in a charged cell's first, rough run, since that starts from neutral atoms' density. That one is harmless."], "on r²SCAN": ["Left free, it lost some of the symmetry of r²SCAN's structure in the small supercell, but gained under 1 meV by that. The single k-point lacks that symmetry too and is the likely cause, so it was relaxed again with the symmetry held, and that is the structure used."]}, "run_times": ["r²SCAN relaxation in VASP, 3 runs (64 to 216 atoms): 418 to 1,026 s each on 32 vCPUs (AMD EPYC).", "r²SCAN relaxation in VASP (64 atoms): 65 s on 16 vCPUs (Intel Xeon).", "r²SCAN force constants in VASP (64 atoms): 470 s on 16 vCPUs (AMD EPYC).", "the change in the force constants, and the supercell's stability, 4 runs: 1 to 3 s each on 4 vCPUs (AMD EPYC, Intel Xeon).", "r²SCAN force constants in VASP, 2 runs (216 atoms): 1,464 to 4,460 s each on 32 vCPUs (AMD EPYC).", "the T-matrix, and the Boltzmann equation in phono3py, 3 runs: 317 to 356 s each on 16 vCPUs (AMD EPYC, Intel Xeon).", "the scattering's phase shifts, for any resonances, 3 runs: 89 to 106 s each on 16 vCPUs (AMD EPYC).", "HSE06 relaxation in VASP (64 atoms): 210 s on 16 vCPUs (AMD EPYC).", "HSE06 force constants in VASP (64 atoms): 1,358 s on 16 vCPUs (AMD EPYC).", "PBEsol relaxation in VASP (64 atoms): 85 s on 16 vCPUs (AMD EPYC).", "PBEsol force constants in VASP (64 atoms): 129 s on 16 vCPUs (AMD EPYC)."]}